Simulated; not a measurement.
{"formula": "La2Pt6Sb", "space_group": "C2/m", "property": "Bader charges", "method": {"name": "r²SCAN, with Bader's analysis of the density", "program": "our DFT code", "known_error": "In our tests on over 100 crystals, our DFT code's and VASP's mean charges of an element differed by 0.01 e in the median, and by about 0.3 e at most, in perchlorates, where our DFT code's match a calculation with all the electrons."}, "notes": ["Sites are numbered by element in the order of the structure's list, and are given only where an element's atoms differ by 0.05 e or more.", "A Bader charge is not an oxidation state: in a salt it's usually smaller, and in an alloy it also counts how the atoms share the space.", "Our own script averages the atoms' charges, and gives any maximum of the density on a bond between two like atoms of a non-metal or metalloid to those atoms.", "Electrons between the atoms, as in an electride, count as an atom's unless the density has a maximum there.", "The values leave out spin–orbit coupling."], "values": {"mean_charges_e": {"La": 1.67, "Pt": -0.65, "Sb": 0.57}, "charges_of_unlike_sites_e": {"Pt1": -0.6, "Pt2": -0.68}, "mean_basin_volumes_Å3": {"La": 19.8, "Pt": 20.6, "Sb": 17.9}}, "structure": {"cell": {"a": 10.009, "b": 5.752, "c": 6.465, "beta": 103.58}, "sites": [["La", "4i", 0.363, 0, 0.1638], ["Pt", "4i", 0.12, 0, 0.6794], ["Pt", "8j", 0.1426, 0.2586, 0.3184], ["Sb", "2a", 0, 0, 0]], "relaxed_in": "r²SCAN", "starting_structure": "a calculated one from the Alexandria database"}, "ground_state": {"method": "r²SCAN", "program": "our DFT code", "energy_above_hull_meV_per_atom": 48, "magnetic_order": "none"}, "run_times": {"this_property": ["Our DFT code, r²SCAN single point with Bader charges (9 atoms, 480 k-points): 14 s on 16 vCPUs (AMD EPYC)."]}}